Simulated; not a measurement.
{"formula": "Ba4Ag2Au", "space_group": "C2/m", "property": "orbital make-up of the electronic states", "method": {"name": "r²SCAN, with Löwdin's projections of the states", "program": "our DFT code", "known_error": "In our tests on 61 crystals, our DFT code and VASP agreed within 0.05 eV on a centre and 1 point on a share nine times in ten, but another choice of orbitals often changes a share by 10 to 60% of itself, and typically moves a centre by 0.1 eV, or by 0.3 for an early metal's d and 0.7 for a metal's p."}, "notes": ["Our DFT code projects the states on free atoms' orbitals, made orthogonal by Löwdin's method, and our own script averages over energy, so counts and shares are approximate.", "A shell's centre is the mean energy of the middle 80% of its filled states, over all its element's atoms, and its marks are the means around their 10% and 90% points. Its count includes its share of the bonds, so a formally empty shell has one too.", "Energies are from the Fermi level, and states are counted down to −12 eV, or −17 for Ba 5p. A shell may have gaps between its marks, so its centre is a mean and needn't be a level. Weight in a distant band can pull a mark far out, and the centre too.", "Densities of states are of both spins, and are converged to about 5%, except beside narrow peaks and in dips. Those at the Fermi level are averaged over about 0.1 eV, so beside a steep edge they take in its tail.", "The rest of the states lies in shells that aren't named, such as most elements' outer s, or in no orbital, as between the atoms. Most metals' empty p shells aren't projected on, so their neighbours' counts and shares take in part of that weight.", "The empty d shell of Ba is projected on for the shares, and not for the counts.", "The d shell of Ba is wide enough to take in part of the neighbours' states, so its weight at the Fermi level can be too high.", "These states are calculated without spin–orbit coupling, which would split Au 5d and Ba 5p."], "values": {"filled_shells": {"Ba 5p": {"electrons_per_atom": 6.0, "centre_eV": -14.55, "lower_mark_eV": -14.7, "upper_mark_eV": -14.4}, "Ag 4d": {"electrons_per_atom": 9.9, "centre_eV": -4.93, "lower_mark_eV": -5.4, "upper_mark_eV": -4.4}, "Au 5d": {"electrons_per_atom": 9.8, "centre_eV": -4.83, "lower_mark_eV": -4.9, "upper_mark_eV": -4.7}}, "states_at_the_fermi_level_per_eV_per_atom": 0.76, "mean_states_per_eV_per_atom_in_ranges_from_the_fermi_level": {"−1.5 to 0 eV": 0.49, "−0.3 to 0 eV": 0.67, "0 to 0.3 eV": 0.73, "0 to 1.5 eV": 1.36}, "shares_at_the_fermi_level_percent": {"Ba 5d": 68, "Ag 4d": 1, "Au 5d": 1, "the rest": 30}, "states_at_the_fermi_level_per_eV_per_atom_of_its_element": {"Ba 5d": 0.91, "Ag 4d": 0.023, "Au 5d": 0.03}}, "structure": {"cell": {"a": 17.19, "b": 4.904, "c": 7.108, "beta": 102.09}, "sites": [["Ba", "4i", 0.1576, 0, 0.8082], ["Ba", "4i", 0.4138, 0, 0.7235], ["Ag", "4i", 0.2371, 0, 0.3856], ["Au", "2a", 0, 0, 0]], "relaxed_in": "r²SCAN", "starting_structure": "a calculated one from the Alexandria database"}, "ground_state": {"method": "r²SCAN", "program": "our DFT code", "energy_above_hull_meV_per_atom": 17, "magnetic_order": "none"}, "notes_on_the_results": {"notes": ["Within 1.5 eV of the Fermi level the density of states, per eV and atom and averaged over about 0.1 eV, is highest (2.04) at +0.90 eV. Within 1.5 eV of the Fermi level it is lowest (0.16) at −1.30 eV."]}, "run_times": {"this_property": ["Our DFT code, r²SCAN single point with density of states, 2 runs (7 atoms, 320 k-points, 1,960-point k-mesh for the density of states): 49 to 62 s each on 16 vCPUs (AMD EPYC).", "Of these, the runs added for the analysis of the shells (methods run: r²SCAN) used 13 vCPU-minutes.", "Of these, the runs added for the analysis of the Fermi level (methods run: r²SCAN) used 17 vCPU-minutes.", "A calculation may also rest on runs that weren't added for it."]}}